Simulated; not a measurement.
{"formula": "NiRhSn2", "space_group": "Pmc2_1", "property": "plasma frequency and Fermi velocity", "method": {"name": "r²SCAN", "program": "The DFT code and BoltzTraP2 26.3.1", "known_error": "In our tests on 28 metals, its plasma frequencies missed the measured ones by 13% in the median and were mostly too high, most of all in the magnets Fe and FeSn, at 1.7 and 2.6 times the measured."}, "notes": ["BoltzTraP2 interpolated the bands from 236 irreducible k-points. The sums over the Fermi surface are at 300 K, without spin–orbit coupling. The plasma frequency is Drude's, unscreened. All electrons are taken to have one mean free path λ, which isn't calculated. Correlations that make electrons heavier are left out."], "caution": "The crystal's structure or ground state is in some doubt; see the notes after the results.", "structure": {"cell": {"a": 3.86, "b": 6.378, "c": 5.755}, "sites": [["Ni", "2a", 0, 0.047, 0], ["Rh", "2b", 0.5, 0.4555, 0.0163], ["Sn", "2a", 0, 0.3328, 0.3076], ["Sn", "2b", 0.5, 0.1516, 0.7104]], "relaxed_in": "r²SCAN", "starting_structure": "a calculated one from the Open Quantum Materials Database"}, "values": {"plasma_frequency_eV": 3.93, "rms_fermi_velocity_1e5_m_per_s": 5.33, "resistivity_times_mean_free_path_1e-16_ohm_m2": 18.7, "lowest_plasma_frequency_eV": 3.08, "highest_plasma_frequency_eV": 4.83, "resistivity_times_mean_free_path_along_best_axis_1e-16_ohm_m2": 13.4, "resistivity_times_mean_free_path_along_worst_axis_1e-16_ohm_m2": 28.0}, "ground_state": {"method": "r²SCAN", "program": "dft", "energy_above_hull_meV_per_atom": 46, "magnetic_order": "none"}, "notes_on_the_results": {"notes": ["The plasma frequency is 4.83 eV along a, 3.67 along b and 3.08 along c, with a root mean square of 3.93. On their own k-mesh, these sums have 0.37 states per eV and atom at the Fermi level.", "The resistivity times λ is 13.4 × 10⁻¹⁶ Ω m² along a, 19.8 along b and 28.0 along c, with a harmonic mean of 18.7.", "The remaining notes are on the crystal's structure and ground state.", "Another structure of this formula, one from Alexandria in space group Pnnm, lies 26 meV per atom below the crystal."]}, "run_times": {"this_property": ["r²SCAN single point with band energies (8 atoms, 320 k-points, bands at 105 k-points): 28 s on 4 vCPUs (Intel Xeon).", "r²SCAN single point with band energies, 2 runs (8 atoms, 320 k-points): 24 s (bands at 236 k-points) and 40 s (bands at 320 k-points) on 16 vCPUs (Intel Xeon).", "BoltzTraP2, band interpolation and Boltzmann transport, 2 runs (8 atoms, 6 bands): 6 s (105 irreducible k-points) and 6 s (236 irreducible k-points) on 4 vCPUs (Intel Xeon).", "Together these used 20 vCPU-minutes."]}}